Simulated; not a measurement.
{"formula": "Tm2Pd2Pb", "space_group": "P4/mbm", "property": "optical response and colour of a metal", "method": {"name": "r²SCAN", "program": "our DFT code", "known_error": "In our tests on 21 metals, its reflectance near 633 nm missed the measured one by 4 percentage points in the median, but by 19 to 28 in copper, TiN and AuAl₂, and in an earlier test by 38 in VN."}, "notes": ["The spectrum is that of independent particles, without local fields or spin–orbit coupling. The free electrons' damping isn't calculated, but taken as 0.1 eV. The transitions between bands are smeared by 0.1 eV, and their lifetimes, which would smooth peaks and dips, are left out.", "A reflectance is a flat surface's at normal incidence, and the colour is that of its mirror reflection in daylight. They and ε are means over polarisations. The film is free-standing and has that mean ε, and the sunlight is AM1.5G. The sphere is far smaller than the wavelength, and a value for a range is a mean over photon energy.", "The 4f electrons of Tm are held in the core, so every transition from or to them is missing.", "The lowest plasmon is taken as the first energy at which ε₁ rises through zero with an ε₂ under 2, or under 5 if that zero is sharp. The strongest peak of energy loss can lie far higher. Over 8 eV ε₁ often grazes zero, so the plasmon can be many eV wide, and another zero could have counted. Its energy hasn't been tested against measurement.", "The remaining notes are on the crystal's structure and ground state.", "Tm is calculated as trivalent, with its 4f electrons held in the core, so their moment and levels are left out. Its PAW file is pslibrary's, regenerated with an added f projector that was set by agreement with VASP.", "The ground state's values with spin–orbit coupling are our DFT code's without it, plus the changes that VASP finds in r²SCAN, since our DFT code can't add it with our PAW files that hold 4f electrons in the core."], "caution": "The crystal's structure or ground state is in some doubt; see the notes after the results.", "structure": {"cell": {"a": 7.768, "c": 3.555}, "sites": [["Tm", "4g", 0.1706, 0.6706, 0], ["Pd", "4h", 0.374, 0.874, 0.5], ["Pb", "2b", 0, 0, 0.5]], "relaxed_in": "r²SCAN", "starting_structure": "a measured one from the Crystallography Open Database"}, "values": {"unscreened_plasma_energy_of_free_electrons_eV": 4.59, "least_unscreened_plasma_energy_over_polarisations_eV": 3.83, "polarisation_of_plasmon_and_onset": "along c", "lowest_plasmon_eV": 13.41, "interband_onset_eV": null, "reflectance_percent": {"450 nm": 53, "550 nm": 53, "633 nm": 53, "650 nm": 54}, "permittivity_at_633_nm": {"ε1": -0.99, "ε2": 18}, "interband_ε2": {"0.5 eV": 48, "0.75 eV": 44, "1 eV": 42, "1.25 eV": 26, "1.5 eV": 18, "2 eV": 18, "3 eV": 14, "5 eV": 6.5}, "plasmonic_quality_−ε1/ε2_at_633_nm": 0.05, "colour_CIELAB": {"L*": 78, "a*": 0, "b*": 0, "C*": 0}, "sunlight_absorbed_by_an_opaque_piece_percent": 40, "daylight_through_a_10_nm_film_percent": 25, "width_of_hyperbolic_range_eV": 0.0, "absorption_of_a_small_sphere_in_water_um2_per_um3": {"400 to 700 nm": 16, "700 to 1350 nm": 5.5}, "mean_interband_ε2_from_800_to_2500_nm": 35}, "ground_state": {"method": "r²SCAN", "program": "our DFT code", "energy_above_hull_meV_per_atom": 0, "magnetic_order_without_4f_moments": "none"}, "notes_on_the_results": {"notes": ["The free electrons' plasma energy is 4.59 eV (3.8 across c and 5.8 along c). The plasmon is given for light polarised along c, where the crystal conducts best. That polarisation's ε₁ first rises through zero at 5.97 eV, but with an ε₂ of 5.5 that is too damped to count as a plasmon. The lowest zero that is sharp, or has little loss, is the plasmon at 13.41 eV.", "For light polarised along c, the ε₂ of the transitions between bands is already over 1 at 0.3 eV, the lowest energy that is looked at, so no onset is given. A clear window, in which it stays under 1 just above the plasmon, is looked for only where the plasmon lies under 5 eV.", "The absorption of a small sphere of it in water has no strong, clear peak between 0.5 and 5 eV, but rises to 81 μm² per μm³ by 5 eV. The sphere's plasmon needs ε₁ near −3.5 and a small ε₂.", "From 1.95 eV to 2.58 eV, ε₁ is negative for one polarisation and positive for another, and that is the widest of several such stretches. But to count as hyperbolic it has to be larger in size than ε₂ in both, and no such range is 0.05 eV wide. Within that stretch it comes nearest at 2.48 eV, where ε is 1.2 + 18i across c and −4.8 + 13i along c.", "The remaining notes are on the crystal's structure and ground state.", "Learned potentials relaxed some other structures of this formula and put them higher, and DFT didn't calculate them, so one may still be lower."]}, "run_times": {"this_property": ["Our DFT code, r²SCAN single point with independent-particle optics (10 atoms, 256 k-points, 102 empty bands): 50 min on 4 vCPUs (AMD EPYC)."]}}